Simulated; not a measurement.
{"material": "amorphous SiO₂/largely crystalline HfO₂ with an oxide layer of La", "family": "dipole layers between amorphous silica and largely crystalline hafnia", "design": {"dopant": "La", "codopant": null, "share": 50}, "added_cations_1e14_per_cm2": {"La": 7.26}, "method": "Learned potentials made this structure. NEP89 quenched the two films, and PET-MAD relaxed them, and then, with every mass set to 25 u, melted the middle of the stack at 5000 K, held it at 3200 K for 4.5 ps, cooled it to 1400 K in 9 ps and then to 100 K, and relaxed it. r²SCAN at 500 eV (PAW, Γ point, dipole correction) then relaxed it for up to 12 steps, towards 0.12 eV/Å. Atoms tagged 0 stayed where the potentials put them, and those tagged 2 moved as one body. The undoped stacks' and crystalline oxides' values were calculated beforehand in the DFT code, with the same PAW files. A threshold shift is the vacuum step of a blank, which is the same stack with a layer of HfO₂, less this stack's.", "check_against_measurements": "This method missed its check: for six elements, differences between mean shifts were 0.32 V off, where 0.25 was allowed and predicting no change gives 0.44. That supports a large change's direction, and not its size. The other quantities are unchecked.", "limits": "There is no silicon channel, gate metal or fixed charge, and the layer was put at the interface by hand. The potentials have no explicit long-range electrostatics. PET-MAD's energies favour large dipoles more than r²SCAN's do, so it probably exaggerates differences between layers. The slab's free faces can set its gap. The melt's height is fixed by an assumed volume for each oxide, which the added thickness mostly repeats.", "note": "This is one small glass. Its step scatters from glass to glass by 0.6 to 1.2 V, depending on the layer, so only the mean of many is a prediction. A state's shares are as the DFT code divides it among the atoms, and another division would give other shares.", "zero_of_the_shifts": "The blank only adds HfO₂ to HfO₂, which should shift nothing, yet its vacuum step lies 0.26 ± 0.05 V from that of the stack with no layer, for an unknown cause. So the zero of these shifts is unsure by about that much, and those from the blank were mostly more negative than the measured ones.", "threshold_shift_of_all_cells_V": {"mean": -0.573, "standard_error": 0.06, "cells": 127, "mean_from_the_stack_with_no_layer": -0.309}, "r2SCAN": {"vacuum_step_hafnia_less_silica_eV": -0.919, "slab_gap_eV": 4.378, "highest_filled_state_shares": {"O": 0.95, "Si": 0.0, "Hf": 0.04, "La": 0.0}, "lowest_empty_state_shares": {"O": 0.5, "Si": 0.03, "Hf": 0.07, "La": 0.4}, "threshold_shift_V": -0.226, "largest_force_left_eV_per_angstrom": 0.196, "dopants": {"La": {"effective_coordination_number": 5.43, "oxygen_bond_angstrom": 2.432, "share_of_its_oxygens_on_Si": 0.5, "share_of_its_oxygens_on_Hf": 0.62}}, "Si_O_Si_bridges": 40, "oxygens_on_one_Si": 16, "O_O_bonds": 0}, "structure_from_the_learned_potentials": {"cell_angstrom": [10.5, 10.5, 30.0], "elements": "O O O O O O O O O Si O O Si Si O Si Si Si O O O O O O O Si O O O O O Si O O O O O O O O O O Si Si Si O Si O O O Si O O O Si Si O O Si Si Si O Si O Si Si O O Si O Si Si O Hf O O Hf Hf Hf O O Hf Hf O O O O Hf O O O O Hf Hf Hf Hf Hf O O O O Hf Hf O O O Hf O Hf O O O Hf Hf O O Hf O O Hf O Hf O O O Hf Hf O O O O O O Hf O O O O O O O O O O O La La La La La O O O O O O O La O La La O O O", "tags": "01101110110101000101001000100111001000011100110111111101000100000100111121112212122111121122111111222112222212221121222222121221111122122212111111111111111111111111", "positions_angstrom": [[2.528, 2.356, 8.036], [2.677, 7.712, 11.253], [9.746, 7.611, 10.486], [9.384, 2.866, 5.763], [7.044, 2.155, 10.64], [3.502, 5.144, 11.463], [2.065, 6.421, 13.4], [5.701, 1.542, 8.421], [4.477, 2.506, 11.041], [2.374, 8.51, 9.869], [9.777, 0.232, 6.033], [2.382, 3.117, 12.569], [1.121, 2.605, 8.81], [6.011, 3.53, 14.374], [4.651, 5.591, 5.494], [5.046, 5.304, 8.648], [5.757, 1.38, 6.809], [9.891, 9.161, 9.994], [10.267, 6.33, 7.849], [2.126, 0.556, 12.346], [6.161, 8.542, 8.151], [0.676, 4.146, 8.654], [6.72, 10.317, 12.578], [8.3, 8.687, 6.482], [2.06, 7.514, 8.634], [2.782, 2.344, 6.418], [1.022, 8.392, 15.093], [6.246, 7.569, 5.708], [6.214, 5.723, 7.616], [10.443, 2.218, 12.717], [1.03, 9.446, 10.07], [3.837, 3.664, 12.072], [2.756, 3.814, 5.73], [6.211, 10.37, 6.334], [7.54, 1.051, 16.96], [10.495, 1.789, 7.969], [9.468, 9.701, 8.488], [2.093, 6.323, 6.324], [4.251, 1.66, 6.195], [3.879, 9.134, 9.572], [1.2, 2.147, 10.351], [6.267, 8.612, 10.694], [6.706, 8.83, 6.654], [8.045, 3.649, 6.35], [2.326, 7.531, 14.596], [1.544, 8.311, 18.58], [3.29, 5.213, 6.312], [9.351, 6.083, 15.249], [6.194, 1.923, 14.126], [4.854, 6.669, 9.529], [7.399, 9.1, 11.767], [5.61, 4.054, 9.45], [8.774, 9.831, 11.042], [3.549, 8.561, 14.321], [1.117, 7.121, 7.363], [9.112, 1.488, 17.002], [1.428, 1.684, 5.769], [7.371, 4.934, 5.522], [9.78, 4.975, 8.615], [1.365, 1.925, 11.978], [6.162, 5.963, 6.011], [6.855, 2.518, 6.373], [9.676, 9.382, 6.917], [8.59, 4.231, 7.79], [10.389, 1.69, 6.337], [5.287, 8.241, 9.469], [3.717, 4.89, 7.842], [0.492, 8.458, 6.672], [9.898, 6.12, 11.17], [9.161, 5.177, 10.075], [5.72, 2.487, 9.825], [2.338, 6.231, 11.805], [3.534, 9.134, 24.506], [3.5, 4.275, 19.248], [0.025, 2.856, 20.481], [0.005, 8.11, 20.607], [1.786, 2.734, 24.076], [1.786, 7.983, 24.074], [0.18, 4.204, 18.886], [7.037, 6.694, 24.443], [3.563, 0.341, 20.794], [3.535, 5.319, 22.976], [5.286, 7.982, 24.075], [8.806, 8.295, 18.708], [1.93, 3.042, 18.773], [5.476, 8.262, 18.713], [7.01, 5.606, 20.642], [0.039, 0.069, 22.975], [7.081, 8.102, 20.694], [1.818, 5.614, 18.859], [0.033, 3.884, 24.5], [5.284, 9.449, 22.687], [1.833, 1.704, 20.374], [5.298, 1.729, 20.359], [5.337, 6.87, 20.318], [10.493, 9.65, 19.18], [7.864, 6.319, 14.004], [5.788, 3.739, 15.969], [0.036, 6.695, 24.442], [3.537, 1.444, 24.449], [1.786, 4.198, 22.684], [7.081, 9.51, 19.324], [3.549, 9.577, 19.079], [8.788, 9.453, 22.683], [1.788, 1.472, 22.494], [8.789, 6.724, 22.488], [8.786, 2.732, 24.069], [0.036, 9.136, 24.5], [8.791, 1.792, 20.416], [7.033, 3.882, 24.496], [5.282, 1.47, 22.488], [7.037, 1.443, 24.439], [8.814, 6.847, 20.309], [1.712, 6.984, 20.361], [5.286, 6.721, 22.491], [7.086, 2.816, 20.16], [5.284, 2.733, 24.07], [8.785, 4.201, 22.681], [8.791, 1.473, 22.487], [0.035, 5.318, 22.974], [1.788, 6.72, 22.491], [7.036, 0.066, 22.974], [0.158, 0.342, 20.838], [3.536, 3.885, 24.502], [6.469, 6.815, 15.309], [7.035, 5.318, 22.974], [3.536, 0.067, 22.98], [0.054, 5.555, 20.779], [9.383, 5.718, 12.617], [3.549, 1.04, 15.037], [4.999, 5.655, 18.61], [1.866, 0.307, 18.855], [1.788, 9.447, 22.682], [8.787, 7.985, 24.071], [6.92, 0.344, 20.904], [3.535, 6.693, 24.446], [0.036, 1.443, 24.446], [5.283, 4.199, 22.68], [3.586, 5.56, 20.84], [7.036, 9.134, 24.499], [9.051, 5.548, 18.685], [3.572, 2.879, 20.728], [10.211, 0.25, 17.226], [8.718, 0.234, 19.23], [4.958, 2.929, 18.577], [4.219, 0.093, 13.102], [6.995, 4.264, 18.278], [1.822, 10.434, 16.019], [5.299, 1.39, 16.585], [4.744, 7.322, 16.554], [9.541, 2.217, 15.601], [0.411, 4.53, 16.839], [3.506, 8.039, 20.394], [7.36, 4.288, 13.811], [3.72, 9.584, 17.068], [9.197, 2.664, 18.255], [4.77, 3.952, 13.368], [10.475, 4.032, 14.633], [2.612, 6.592, 15.908], [0.261, 6.84, 16.912], [8.047, 1.757, 12.553], [0.982, 5.733, 11.112], [7.76, 7.889, 12.744], [5.344, 0.29, 18.889]]}, "structure_after_r2SCAN": {"cell_angstrom": [10.5, 10.5, 30.0], "elements": "O O O O O O O O O Si O O Si Si O Si Si Si O O O O O O O Si O O O O O Si O O O O O O O O O O Si Si Si O Si O O O Si O O O Si Si O O Si Si Si O Si O Si Si O O Si O Si Si O Hf O O Hf Hf Hf O O Hf Hf O O O O Hf O O O O Hf Hf Hf Hf Hf O O O O Hf Hf O O O Hf O Hf O O O Hf Hf O O Hf O O Hf O Hf O O O Hf Hf O O O O O O Hf O O O O O O O O O O O La La La La La O O O O O O O La O La La O O O", "tags": "01101110110101000101001000100111001000011100110111111101000100000100111121112212122111121122111111222112222212221121222222121221111122122212111111111111111111111111", "positions_angstrom": [[2.528, 2.356, 8.036], [2.719, 7.7, 11.151], [9.94, 7.624, 10.422], [9.384, 2.866, 5.763], [7.034, 2.051, 10.661], [3.579, 5.067, 11.196], [2.21, 6.269, 13.176], [5.701, 1.542, 8.421], [4.473, 2.426, 10.941], [2.384, 8.556, 9.816], [9.777, 0.232, 6.033], [2.441, 3.119, 12.474], [1.121, 2.605, 8.81], [6.166, 3.505, 14.013], [4.651, 5.591, 5.494], [5.046, 5.304, 8.648], [5.757, 1.38, 6.809], [9.962, 9.172, 9.959], [10.267, 6.33, 7.849], [2.236, 0.501, 12.248], [6.161, 8.542, 8.151], [0.676, 4.146, 8.654], [6.959, 10.068, 12.757], [8.3, 8.687, 6.482], [2.06, 7.514, 8.634], [2.782, 2.344, 6.418], [1.027, 8.335, 14.599], [6.246, 7.569, 5.708], [6.214, 5.723, 7.616], [10.58, 2.112, 12.662], [1.08, 9.533, 10.013], [3.883, 3.639, 11.922], [2.756, 3.814, 5.73], [6.211, 10.37, 6.334], [7.763, 0.606, 16.74], [10.495, 1.789, 7.969], [9.468, 9.701, 8.488], [2.093, 6.323, 6.324], [4.251, 1.66, 6.195], [3.867, 9.187, 9.486], [1.235, 2.106, 10.316], [6.144, 8.832, 10.69], [6.706, 8.83, 6.654], [8.045, 3.649, 6.35], [2.395, 7.515, 14.242], [1.948, 8.393, 18.106], [3.29, 5.213, 6.312], [9.172, 5.937, 15.146], [6.265, 1.89, 13.793], [4.881, 6.698, 9.518], [7.456, 9.002, 11.672], [5.648, 4.052, 9.445], [8.812, 9.793, 10.99], [3.565, 8.604, 13.945], [1.117, 7.121, 7.363], [9.224, 1.379, 16.572], [1.428, 1.684, 5.769], [7.371, 4.934, 5.522], [9.78, 4.975, 8.615], [1.487, 1.868, 11.911], [6.162, 5.963, 6.011], [6.855, 2.518, 6.373], [9.676, 9.382, 6.917], [8.59, 4.231, 7.79], [10.389, 1.69, 6.337], [5.262, 8.281, 9.447], [3.717, 4.89, 7.842], [0.492, 8.458, 6.672], [10.051, 6.138, 11.088], [9.172, 5.219, 10.077], [5.766, 2.471, 9.807], [2.44, 6.163, 11.578], [3.899, 9.26, 23.978], [3.836, 4.371, 18.759], [0.331, 2.928, 19.942], [0.363, 8.206, 20.11], [2.15, 2.86, 23.548], [2.151, 8.109, 23.545], [0.539, 4.302, 18.433], [7.402, 6.819, 23.914], [3.882, 0.453, 20.28], [3.899, 5.445, 22.447], [5.65, 8.108, 23.546], [9.274, 8.336, 18.087], [2.272, 3.13, 18.273], [5.777, 8.383, 18.186], [7.36, 5.737, 20.143], [0.404, 0.195, 22.447], [7.474, 8.241, 20.037], [2.142, 5.674, 18.368], [0.398, 4.01, 23.971], [5.649, 9.575, 22.158], [2.174, 1.792, 19.855], [5.63, 1.856, 19.862], [5.711, 7.011, 19.793], [10.901, 9.725, 18.703], [7.901, 6.179, 13.672], [6.104, 3.742, 15.605], [0.401, 6.821, 23.914], [3.902, 1.57, 23.92], [2.151, 4.324, 22.156], [7.417, 9.71, 18.656], [3.868, 9.666, 18.605], [9.153, 9.579, 22.154], [2.152, 1.597, 21.966], [9.154, 6.85, 21.96], [9.15, 2.858, 23.54], [0.401, 9.262, 23.972], [9.085, 1.888, 19.892], [7.398, 4.008, 23.967], [5.647, 1.596, 21.96], [7.402, 1.569, 23.911], [9.152, 6.981, 19.789], [2.08, 7.072, 19.845], [5.65, 6.847, 21.962], [7.398, 2.95, 19.688], [5.649, 2.858, 23.541], [9.15, 4.327, 22.153], [9.156, 1.599, 21.958], [0.4, 5.444, 22.446], [2.153, 6.846, 21.962], [7.401, 0.192, 22.445], [0.592, 0.426, 20.343], [3.9, 4.011, 23.973], [6.427, 6.823, 14.736], [7.399, 5.444, 22.445], [3.9, 0.193, 22.451], [0.421, 5.655, 20.27], [9.729, 5.749, 12.596], [3.769, 1.084, 14.641], [5.333, 5.764, 18.112], [2.201, 0.41, 18.308], [2.153, 9.573, 22.154], [9.152, 8.111, 23.542], [7.257, 0.467, 20.337], [3.9, 6.819, 23.917], [0.401, 1.569, 23.917], [5.648, 4.325, 22.151], [3.934, 5.678, 20.321], [7.401, 9.26, 23.971], [9.377, 5.609, 18.231], [3.902, 3.0, 20.245], [10.492, 0.318, 16.684], [9.148, 0.238, 18.854], [5.279, 3.012, 18.095], [4.459, 0.103, 12.738], [7.33, 4.376, 17.777], [2.072, 10.369, 15.498], [5.497, 1.377, 16.189], [4.867, 7.39, 16.149], [9.272, 2.148, 15.134], [0.635, 4.539, 16.402], [3.873, 8.146, 19.925], [7.501, 4.184, 13.342], [4.053, 9.71, 16.579], [9.334, 2.609, 17.755], [4.856, 3.994, 13.16], [10.511, 4.02, 14.344], [2.707, 6.721, 15.626], [0.279, 6.944, 16.494], [8.245, 1.556, 12.522], [1.096, 5.678, 10.86], [7.837, 7.575, 12.234], [5.622, 0.394, 18.417]]}, "run_times": ["melt and quench of 2 cells with the learned potential PET-MAD, 64 runs (164 atoms): 2,375 to 5,383 s each on 4 vCPUs (AMD EPYC, Intel Xeon).", "r²SCAN relaxation, 128 runs (164 atoms): 133 to 978 s each on 16 vCPUs (AMD EPYC, Intel Xeon).", "HSE06 single point, 4 runs (164 atoms): 462 to 799 s each on 16 vCPUs (AMD EPYC, Intel Xeon)."]}